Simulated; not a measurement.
{"formula": "Na3VF6", "space_group": "P2_1/c", "property": "Bader charges", "method": {"name": "r²SCAN+U (U = 1 eV on V), with Bader's analysis of the density", "program": "our DFT code", "known_error": "In our tests on over 100 crystals, our DFT code's and VASP's mean charges of an element differed by 0.01 e in the median, and by about 0.3 e at most, in perchlorates, where our DFT code's match a calculation with all the electrons."}, "notes": ["A Bader charge is not an oxidation state: in a salt it's usually smaller, and in an alloy it also counts how the atoms share the space.", "Our own script averages the atoms' charges, and gives any maximum of the density on a bond between two like atoms of a non-metal or metalloid to those atoms.", "The remaining notes are on the crystal's structure and ground state.", "In our tests on five chlorides and bromides, the gap in r²SCAN with a U was up to 1.5 eV too narrow. We have tested no fluoride, whose gap may be several eV too narrow.", "r²SCAN+U can choose the wrong magnetic order, or give one to a crystal that really has none."], "caution": "The crystal's structure or ground state is in some doubt; see the notes after the results.", "structure": {"cell": {"a": 5.454, "b": 5.729, "c": 9.534, "beta": 124.1}, "sites": [["Na", "2a", 0, 0, 0], ["Na", "4e", 0.2225, 0.0635, 0.7443], ["V", "2d", 0.5, 0, 0.5], ["F", "4e", 0.1553, 0.18, 0.4443], ["F", "4e", 0.2563, 0.7199, 0.4257], ["F", "4e", 0.3956, 0.0584, 0.2711]], "relaxed_in": "r²SCAN+U (U = 1 eV on V)", "starting_structure": "a calculated one from the Materials Project"}, "values": {"mean_charges_e": {"Na": 0.91, "V": 2.11, "F": -0.81}, "mean_basin_volumes_Å3": {"Na": 8.1, "V": 7.7, "F": 15.2}}, "ground_state": {"method": "r²SCAN+U", "program": "our DFT code", "energy_above_hull_meV_per_atom": 0, "magnetic_order": "ferromagnetic", "kind_of_order_is_decided_in_this_method": false}, "notes_on_the_results": {"notes": ["The remaining notes are on the crystal's structure and ground state.", "The magnetic order is undecided, since the lowest states are too close to rank with confidence."]}, "run_times": {"this_property": ["Our DFT code, r²SCAN+U single point with Bader charges (20 atoms, 160 k-points, spin-polarised): 34 s on 16 vCPUs (AMD EPYC)."]}}